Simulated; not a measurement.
{"material": "amorphous InGaZnO₄", "defect": "C in place of Ga", "method": "These results are calculated by density functional theory, in the hybrid HSE06 unless a key names another functional. The film is modelled by 6 periodic cells, with no surface, which were chosen from 8 for a low energy and a wide gap. First the learned potential PET-MAD-S 1.6 quenched them from the melt at about 60 K/ps, with springs to keep hot anions from pairing. r²SCAN then aged each by keeping whichever of over 100 local disturbances lowered it, and r²SCAN+rVV10 relaxed it to zero stress. Plain r²SCAN then relaxed its atoms once more. Each site is a random Ga atom of a cell. The film only relaxes about the defect, and isn't melted or annealed with it, so an impurity that was there during growth may be bonded otherwise. Our plane-wave PAW DFT code relaxed each charge at fixed volume and spin, first in r²SCAN (500 eV) from distorted starts and from the neighbouring charges' structures, and then in HSE06 (450 eV) from the best of those, at the k-point (¼, ¼, ¼), with Γ too for the band edges. Spin–orbit coupling and zero-point motion are left out. Charged cells have Kumagai and Oba's correction, and vertical levels that of Gake et al., both in our own code, with the film's dielectric constants from perturbation theory in r²SCAN, at Γ in one to three of its cells.", "known_error": "In our tests, mostly on vacancies, H and main-group guests in oxides and nitrides, a site's thermodynamic level in HSE06 moved by 0.05 eV in VASP at the same structures (root mean square), by 0.2 in a cell four times as large, and by 0.2 with 60% more starts, which moved a mean of six sites by 0.1. Most hardly moved, and a few by 1 eV or more. Those starts moved HSE06's vertical levels by 0.4 eV, and formation energies in both HSE06 and r²SCAN by 0.2, apart from two sites in Si₃N₄. Where we compared them, HSE06's gaps of such cells lay from about 1.5 eV under measured ones (SiO₂ and AlN) to about 1 over (Nb₂O₅), so whether a level near an edge is in a real film's gap isn't settled.", "check_against_measurements": "In HSE06, eleven vertical levels in amorphous oxides were 0.9 eV from measured absorption, photoemission and detrapping energies (root mean square), which misses our bar of 0.6, though an absorption also has the attraction that these leave out. The error in a change was 1.2 eV, against 2.1 for predicting none. HSE06's thermodynamic levels in two silicate glasses failed against redox potentials in melts: under 80% of pairs were in order, and changes were worse than predicting none. A melt compensates each charge and these cells don't, and the errors follow the defect's charge, by about 1 eV for each unit.", "definitions": "A level is the Fermi level at which two relaxed charges are equal in energy, whatever barrier lies between them. A vertical level keeps the atoms of its first charge, and has no attraction between electron and hole. Each method's edges are its own highest filled and lowest empty levels of the same cell with nothing added. They can be tail states, and they and the film's own traps can lie on the miscoordinated atoms that a fast quench leaves. U is the level at which a charge gains an electron less that at which it loses one. It is given only at sites where every carrier is on or beside the defect, and the spin on the C changes in both steps with no bond between anions made or broken, so its mean needn't be the difference of the mean levels. A carrier counts as spread if under about half of it lies in a sphere of 15 atoms' volume. So small a cell can't hold a shallow, hydrogen-like state. A state with no unpaired electron is spin-restricted. Each method has its own state of each charge, which is the lowest that it found, except that one with a spread carrier has to be 0.7 eV lower to count, and one with a carrier trapped elsewhere 0.5 eV. Charges that weren't tried can be lower, as the film itself can trap further carriers. A bond is any contact within 0.45 Å of the covalent radii's sum that no third atom bridges at over 80°. Formation energies have the Fermi level at the method's own valence edge, and exchange atoms with graphite and α-Ga. They leave out what the glass itself gained, where undoing the defect shows a gain. If the C held all the change, its formal valence would be the charge plus 3. An atom's spin or share is that in its Voronoi cell.", "charges_tried": ["+1", "0", "−1"], "site": "1 of 6", "place_angstrom": [0.41, 10.18, 9.8], "bonds_of_the_Ga_that_was_there_in_r2scan": "O at 1.81, O at 1.85, O at 1.88, O at 1.90 Å", "the_host_cells_atoms_by_number_of_bonds_in_r2scan": {"Ga": {"4": 6, "5": 8, "6": 1}, "In": {"5": 6, "6": 9}, "O": {"2": 1, "3": 20, "4": 38, "5": 1}, "Zn": {"4": 11, "5": 3, "6": 1}}, "structure_before_relaxing_made_from_the_r2scan_host": {"lattice_angstrom": [[10.942, -0.154, -0.306], [-0.154, 10.827, 0.158], [-0.302, 0.157, 10.75]], "positions_angstrom": {"Ga1": [3.92, 10.62, 8.98], "Ga2": [4.67, 2.75, 1.48], "Ga3": [8.18, 0.43, 5.32], "Ga4": [5.01, 9.77, 6.33], "Ga5": [4.98, 7.7, 8.51], "Ga6": [7.88, 6.59, 10.1], "Ga7": [2.89, 10.76, 1.01], "Ga8": [5.82, 5.01, 3.67], "Ga9": [0.45, 5.38, 10.34], "Ga10": [8.26, 3.6, 6.56], "Ga11": [8.92, 6.56, 2.73], "Ga12": [6.26, 7.88, 3.9], "Ga13": [7.44, 6.81, 6.64], "Ga14": [8.37, 9.06, 1.46], "In15": [-0.2, 1.94, 5.29], "In16": [5.55, 2.37, 5.08], "In17": [5.66, 10.84, 2.97], "In18": [5.35, 5.43, 0.11], "In19": [1.69, 7.91, 7.05], "In20": [1.86, 0.28, 6.72], "In21": [2.35, 1.67, 3.27], "In22": [3.07, 6.03, 2.58], "In23": [0.12, 4.09, 2.6], "In24": [2.75, 7.51, -0.29], "In25": [2.45, 4.02, 5.53], "In26": [0.57, 8.9, 2.4], "In27": [7.82, 9.44, 8.82], "In28": [8.68, 3.73, 10.2], "In29": [10.15, 1.23, 0.97], "O30": [9.84, 9.07, 9.24], "O31": [10.08, 5.34, 3.38], "O32": [4.79, 6.64, 4.02], "O33": [7.09, 9.92, 10.76], "O34": [3.82, 6.34, 9.24], "O35": [3.52, 3.52, 7.54], "O36": [9.29, 3.31, 8.1], "O37": [1.39, 9.42, 11.23], "O38": [9.79, 8.13, 3.26], "O39": [4.58, 4.26, 5.17], "O40": [9.6, 5.67, 9.81], "O41": [1.33, 4.12, 9.21], "O42": [6.87, 3.57, 4.03], "O43": [8.33, 0.29, 7.45], "O44": [0.33, 1.56, 7.42], "O45": [2.93, 1.9, 1.26], "O46": [1.66, 6.07, 0.93], "O47": [4.3, 7.04, 1.15], "O48": [4.81, 9.42, 4.46], "O49": [6.53, 3.07, 7.01], "O50": [3.78, 11.0, 7.17], "O51": [2.11, 4.25, 3.4], "O52": [8.77, 2.26, 5.42], "O53": [2.21, -0.34, 2.62], "O54": [9.93, 10.03, 1.48], "O55": [2.04, 1.89, 5.3], "O56": [8.43, 5.36, 6.09], "O57": [6.29, 0.52, 5.81], "O58": [7.02, 4.96, 10.36], "O59": [2.82, 0.84, 9.75], "O60": [5.72, 6.28, 7.21], "O61": [6.14, 7.41, 10.08], "O62": [4.22, 3.69, 10.53], "O63": [6.76, 8.94, 2.45], "O64": [2.45, 5.96, 6.43], "O65": [1.06, 6.87, 9.0], "O66": [7.18, 8.17, 5.47], "O67": [4.83, 4.52, 2.15], "O68": [5.95, 9.24, 7.88], "O69": [6.26, 1.79, 1.43], "O70": [7.18, 6.3, 3.23], "O71": [4.48, 1.68, 3.42], "O72": [1.47, 9.47, 5.53], "O73": [0.13, 1.08, 10.25], "O74": [8.47, 7.42, 11.72], "O75": [7.66, 0.65, 3.5], "O76": [-0.36, 7.47, 6.56], "O77": [9.75, 10.63, 5.23], "O78": [3.97, 8.96, 9.68], "O79": [1.44, 9.65, 8.36], "O80": [11.18, 1.84, 2.84], "O81": [5.44, 1.08, 9.13], "O82": [4.58, 10.18, 1.33], "O83": [0.31, 4.06, 5.92], "O84": [2.0, 7.68, 3.3], "O85": [8.15, 7.33, 8.29], "O86": [9.11, 3.06, 1.6], "O87": [3.84, 8.24, 6.88], "O88": [8.72, 1.49, -0.64], "O89": [0.32, 3.55, 0.58], "Zn90": [0.23, 3.51, 7.78], "Zn91": [1.79, 2.4, -0.31], "Zn92": [9.68, 1.3, 8.42], "Zn93": [5.19, 4.44, 7.19], "Zn94": [7.72, 2.47, 2.73], "Zn95": [6.65, 0.99, 10.67], "Zn96": [2.66, 5.19, 8.29], "Zn97": [6.65, 1.21, 7.69], "Zn98": [10.31, 8.85, 5.02], "Zn99": [5.57, 8.6, 0.63], "Zn100": [10.29, 5.62, 5.32], "Zn101": [4.0, 2.49, 9.1], "Zn102": [2.89, 9.17, 4.14], "Zn103": [4.2, 6.64, 5.83], "Zn104": [10.15, 7.34, 8.29], "C105": [0.41, 10.18, 9.8]}}, "gap_in_hse06_ev": 2.77, "gap_in_r2scan_ev": 1.57, "levels": [{"charges": "+1/0", "above_valence_edge_in_hse06_ev": null, "below_conduction_edge_in_hse06_ev": null, "notes_on_hse06": ["Here there is no value, as a carrier is spread over the cell at charge 0."]}, {"charges": "0/−1", "above_valence_edge_in_hse06_ev": null, "below_conduction_edge_in_hse06_ev": null, "notes_on_hse06": ["Here there is no value, as a carrier is spread over the cell at charge 0."]}, {"charges": "+1/−1", "above_valence_edge_in_hse06_ev": 3.61, "below_conduction_edge_in_hse06_ev": -0.84, "above_valence_edge_in_r2scan_ev": 2.63, "notes_on_hse06": ["Here it lies above the conduction edge, so charge −1 is at best metastable."]}], "vertical_levels": [{"from_charge": "−1", "to_charge": "0", "above_valence_edge_in_hse06_ev": 0.74, "below_conduction_edge_in_hse06_ev": 2.03}], "states_in_hse06": [{"charge": "+1", "unpaired_electrons": 0, "lowest_of_the_charges_tried_at_fermi_levels": "throughout the gap", "formation_energy_in_r2scan_ev": 0.92, "correction_included_in_hse06_ev": -0.04, "bonds_of_the_added_C": "O at 1.26, O at 1.27, O at 1.31 Å", "unpaired_electrons_tried_in_either_method": [0], "starts": {"HSE06": 1, "r²SCAN": 7}, "largest_force_ev_per_angstrom": 0.036, "relaxed_positions_of_atoms_that_moved_over_0.15_angstrom": {"Ga1": [4.03, 10.71, 8.94], "Ga3": [8.14, 0.51, 5.11], "Ga7": [2.84, 10.88, 0.86], "Ga9": [0.26, 5.52, 10.35], "Ga13": [7.56, 6.78, 6.78], "Ga14": [8.44, 9.0, 1.6], "In18": [5.18, 5.48, 0.01], "In19": [1.72, 7.97, 6.24], "In20": [1.81, 0.15, 6.8], "In22": [2.9, 6.06, 2.55], "In24": [2.7, 7.73, -0.63], "In26": [0.42, 9.25, 3.28], "In27": [7.72, 9.38, 8.92], "In28": [8.49, 3.6, 10.24], "In29": [10.19, 1.26, 1.13], "O30": [10.15, 9.22, 9.57], "O34": [3.75, 6.43, 9.09], "O36": [9.24, 3.15, 8.17], "O37": [1.2, 9.61, 10.89], "O38": [9.5, 8.12, 3.27], "O40": [9.4, 5.43, 10.02], "O41": [1.21, 4.28, 9.26], "O43": [8.37, 0.16, 7.62], "O46": [1.29, 5.57, 1.25], "O47": [3.93, 7.04, 0.97], "O48": [4.96, 9.45, 4.39], "O53": [2.19, -0.33, 2.43], "O54": [9.95, 10.09, 1.72], "O58": [6.83, 4.91, 10.23], "O62": [3.91, 3.74, 10.55], "O65": [0.86, 6.88, 9.27], "O66": [7.41, 8.08, 5.45], "O72": [1.54, 9.76, 5.12], "O73": [0.13, 0.54, 10.28], "O75": [7.66, 0.69, 3.33], "O76": [-0.4, 7.5, 6.36], "O77": [9.62, 10.54, 5.2], "O79": [1.33, 9.17, 7.93], "O80": [11.2, 1.86, 2.99], "O83": [0.32, 4.0, 6.07], "O84": [1.96, 7.71, 3.5], "O85": [8.39, 7.46, 8.36], "O87": [3.9, 8.23, 6.66], "O88": [8.81, 1.38, -0.51], "O89": [0.36, 3.02, 0.65], "Zn90": [0.2, 3.4, 7.92], "Zn91": [2.15, 3.0, -0.02], "Zn92": [9.75, 1.13, 8.53], "Zn96": [2.47, 5.31, 8.21], "Zn98": [9.32, 8.65, 5.17], "Zn102": [3.16, 9.21, 3.74], "Zn104": [10.57, 7.89, 8.02], "C105": [0.11, 10.11, 10.38]}}, {"charge": "0", "unpaired_electrons": 1, "carriers": "some spread over the cell", "bonds_of_the_added_C": "O at 1.26, O at 1.27, O at 1.31 Å", "atoms_with_most_spin": [{"atom": "In26", "spin": 0.03, "from_the_added_atom_angstrom": 3.7, "bonds": "O at 2.13, O at 2.14, O at 2.17, O at 2.20, O at 2.21 Å"}], "unpaired_electrons_tried_in_either_method": [1], "starts": {"HSE06": 2, "r²SCAN": 22}, "largest_force_ev_per_angstrom": 0.033, "relaxed_positions_of_atoms_that_moved_over_0.15_angstrom": {"Ga1": [4.04, 10.71, 8.94], "Ga3": [8.14, 0.51, 5.11], "Ga7": [2.85, 10.89, 0.86], "Ga9": [0.25, 5.52, 10.35], "Ga13": [7.57, 6.79, 6.78], "Ga14": [8.44, 9.0, 1.6], "In18": [5.18, 5.48, 0.02], "In19": [1.72, 7.97, 6.23], "In20": [1.81, 0.15, 6.81], "In22": [2.9, 6.07, 2.56], "In24": [2.69, 7.73, -0.64], "In26": [0.41, 9.26, 3.29], "In28": [8.48, 3.61, 10.24], "In29": [10.19, 1.27, 1.14], "O30": [10.16, 9.22, 9.57], "O34": [3.75, 6.43, 9.09], "O36": [9.24, 3.15, 8.17], "O37": [1.21, 9.61, 10.9], "O38": [9.48, 8.13, 3.27], "O40": [9.4, 5.43, 10.02], "O41": [1.21, 4.28, 9.27], "O43": [8.38, 0.16, 7.62], "O46": [1.28, 5.58, 1.26], "O47": [3.93, 7.05, 0.97], "O48": [4.96, 9.46, 4.39], "O53": [2.2, -0.33, 2.43], "O54": [9.95, 10.09, 1.72], "O58": [6.82, 4.91, 10.22], "O62": [3.91, 3.74, 10.56], "O65": [0.86, 6.87, 9.27], "O66": [7.4, 8.08, 5.46], "O72": [1.54, 9.78, 5.12], "O73": [0.14, 0.55, 10.28], "O75": [7.68, 0.68, 3.32], "O76": [-0.41, 7.5, 6.36], "O79": [1.33, 9.16, 7.93], "O80": [11.19, 1.86, 2.99], "O83": [0.32, 4.01, 6.06], "O84": [1.95, 7.71, 3.53], "O85": [8.39, 7.46, 8.37], "O87": [3.9, 8.23, 6.66], "O88": [8.81, 1.38, -0.51], "O89": [0.35, 3.03, 0.65], "Zn90": [0.2, 3.41, 7.92], "Zn91": [2.15, 2.99, -0.03], "Zn92": [9.75, 1.14, 8.53], "Zn96": [2.48, 5.31, 8.21], "Zn98": [9.32, 8.65, 5.17], "Zn102": [3.15, 9.22, 3.77], "Zn104": [10.57, 7.89, 8.02], "C105": [0.11, 10.12, 10.38]}}, {"charge": "−1", "unpaired_electrons": 0, "carriers": "on or beside the defect", "formation_energy_in_r2scan_ev": 6.18, "correction_included_in_hse06_ev": 0.22, "bonds_of_the_added_C": "O at 1.27, O at 1.29, Zn at 2.01 Å", "other_minima": [{"uncorrected_energy_over_this_in_hse06_ev": -0.36, "unpaired_electrons": 0, "carriers": "some spread over the cell"}, {"uncorrected_energy_over_this_in_hse06_ev": 0.43, "unpaired_electrons": 2, "carriers": "some away from the defect"}], "unpaired_electrons_tried_in_either_method": [0, 2], "starts": {"HSE06": 3, "r²SCAN": 37}, "largest_force_ev_per_angstrom": 0.038, "relaxed_positions_of_atoms_that_moved_over_0.15_angstrom": {"Ga1": [4.03, 10.65, 9.12], "Ga7": [2.45, 10.77, 0.83], "Ga14": [8.23, 9.03, 1.37], "In17": [5.47, 10.84, 2.88], "In20": [1.85, 0.33, 6.94], "In29": [10.2, 1.08, 1.14], "O30": [9.91, 9.94, 9.03], "O31": [9.93, 5.22, 3.36], "O37": [1.34, 9.21, 11.31], "O38": [9.95, 7.98, 3.33], "O40": [9.64, 5.77, 9.63], "O45": [3.02, 2.1, 1.35], "O50": [3.71, 10.9, 7.29], "O54": [9.76, 9.93, 1.64], "O58": [7.16, 4.94, 10.43], "O59": [2.81, 0.87, 9.6], "O62": [4.41, 3.7, 10.45], "O63": [6.63, 8.95, 2.37], "O65": [1.24, 6.75, 8.91], "O72": [1.47, 9.53, 5.7], "O73": [0.63, 1.07, 11.08], "O75": [7.47, 0.61, 3.57], "O79": [0.91, 9.55, 8.39], "O82": [4.3, 10.27, 1.25], "O86": [9.13, 2.86, 1.62], "O88": [8.94, 1.4, -0.64], "O89": [0.19, 3.78, 0.61], "Zn91": [1.75, 2.57, -0.07], "Zn92": [9.72, 1.13, 8.42], "Zn95": [6.78, 1.07, 10.64], "Zn99": [5.36, 8.65, 0.68], "Zn104": [10.18, 7.15, 8.2], "C105": [-0.24, 9.21, 8.87]}}]}